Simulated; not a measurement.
{"formula": "LiAl3", "space_group": "Pm-3m", "property": "orbital make-up of the electronic states", "method": {"name": "r²SCAN, with Löwdin's projections of the states", "program": "our DFT code", "known_error": "In our tests on 61 crystals, our DFT code and VASP agreed within 0.05 eV on a centre and 1 point on a share nine times in ten, but another choice of orbitals often changes a share by 10 to 60% of itself, and typically moves a centre by 0.1 eV, or by 0.3 for an early metal's d and 0.7 for a metal's p."}, "notes": ["Our DFT code projects the states on free atoms' orbitals, made orthogonal by Löwdin's method, and our own script averages over energy, so counts and shares are approximate.", "A shell's centre is the mean energy of the middle 80% of its filled states, over all its element's atoms, and its marks are the means around their 10% and 90% points. Its count includes its share of the bonds, so a formally empty shell has one too.", "Energies are from the Fermi level, and states are counted down to −17 eV. A shell may have gaps between its marks, so its centre is a mean and needn't be a level. Weight in a distant band can pull a mark far out, and the centre too.", "Densities of states are of both spins, and are converged to about 5%, except beside narrow peaks and in dips. Those at the Fermi level are averaged over about 0.1 eV, so beside a steep edge they take in its tail.", "The rest of the states lies in shells that aren't named, such as most elements' outer s, or in no orbital, as between the atoms. Most metals' empty p shells aren't projected on, so their neighbours' counts and shares take in part of that weight."], "structure": {"cell": {"a": 4}, "sites": [["Li", "1a", 0, 0, 0], ["Al", "3c", 0, 0.5, 0.5]], "relaxed_in": "r²SCAN", "starting_structure": "a calculated one from the Materials Project"}, "values": {"filled_shells": {"Al 3p": {"electrons_per_atom": 2.2, "centre_eV": -3.66, "lower_mark_eV": -7.8, "upper_mark_eV": -0.7}}, "states_at_the_fermi_level_per_eV_per_atom": 0.3, "mean_states_per_eV_per_atom_in_ranges_from_the_fermi_level": {"−1.5 to 0 eV": 0.31, "−0.3 to 0 eV": 0.31, "0 to 0.3 eV": 0.32, "0 to 1.5 eV": 0.32}, "shares_at_the_fermi_level_percent": {"Al 3p": 69, "the rest": 31}, "states_at_the_fermi_level_per_eV_per_atom_of_its_element": {"Al 3p": 0.28}}, "ground_state": {"method": "r²SCAN", "program": "our DFT code", "energy_above_hull_meV_per_atom": 12, "magnetic_order": "none"}, "notes_on_the_results": {"notes": ["Within 1.5 eV of the Fermi level the density of states, per eV and atom and averaged over about 0.1 eV, is highest (0.35) at the upper end of that range. Within 1.5 eV of the Fermi level it is lowest (0.27) at −0.80 eV."]}, "run_times": {"this_property": ["Our DFT code, r²SCAN single point with density of states (4 atoms, 9×9×9 k-mesh, 16×16×16 k-mesh for the density of states): 5 s on 4 vCPUs (AMD EPYC)."]}}